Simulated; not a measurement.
{"title": "The residual resistivity of NbSi2 (C40) with a long-range order of 0.76", "composition, at.%": {"Nb": 33.3, "Si": 66.7}, "the perfect crystal": "NbSi2 (C40), P6_222 (180)", "series": ["The residual resistivity of NbSi2 (C40) as it loses its order", "The residual resistivity of silicides with a long-range order of about 0.75"], "method": "The Kubo–Greenwood formula, summed by our own script on the levels and velocities of plane-wave PAW DFT in VASP 6.6.1, in r²SCAN, PBEsol and LDA, all on structures that PBEsol relaxed at 400 eV on 2×2×2 k-points. Each method has one self-consistent run on each cell, on 8 other inequivalent k-points, at 400 eV, with a Gaussian smearing of 0.1 eV and the PBE PAW datasets Si and Nb_pv. The runs have no spin, and no moments were tried. A periodic cell conducts perfectly by itself, so each one's conductivity, as a mean over directions, was summed with an added scattering rate η of 0.1 to 0.5 eV (a Lorentzian's half width), and fitted to 1/(ρ + aη) + cη. The result is the cells' mean ρ, and the extrapolation is our own. The atoms are at rest, so it leaves out phonons, as well as grain boundaries, surfaces, spin–orbit coupling and localisation beyond the cell.", "structures found by": "Three supercells of different shapes each had 63 Nb and 126 Si sites. In each, 10 random atoms of each element swapped places. The long-range order is 1 less the shares of each element's sites that hold the other, so that 0 is random. Each cell was shaken and relaxed on the learned potential PET-MAD, and PBEsol then relaxed its atoms and its cell. The disorder is frozen in, and wasn't annealed. We didn't calculate whether the crystal would hold so much, or would hold it in this form, so a real film may instead have other defects, clusters or a second phase.", "our tests": "We compared about 680 of our results with about 3 defects for each 100 sites, in PBEsol, with the dilute limit by another method and program, which they needn't match exactly. In hosts with ample carriers, about 530 defects with no spin gave a median of 0.99 times that limit, with four fifths between 0.78 and 1.22 times, and all between 0.3 and 2.5. Another 70 weak scatterers, whose limit is under 5 µΩ·cm, gave 0.8 to 2.3 times, and 34 that were run with spin 0.2 to 1.9. In semimetals and other hosts with few carriers, 46 gave 0.1 to 3.3 times. That leaves out the cases that we call unresolved and ten whose guests lay in another place, and no larger amount was compared. The functionals share these errors, so their spread is no bound on them.", "lab check": "This method narrowly passed its lab check on crystals. r²SCAN (or PBEsol, for three with moments) was off by a factor of 1.32 on average, where our limit for passing is 1.35, against the measured residual resistivities of 21 crystals with 2 to 26% of vacancies or solutes. It gave 0.6 to 1.3 times the measured value, but 3.5 times for one nitride whose perfect crystal is unstable. It put in the right order all ten pairs that differ only in amount, and whose measured values differ by over 20%. None had interstitials or exchanged atoms, and none was of NiAl, TiN, Ru, Mo, Rh or Ir.", "results": {"r²SCAN": {"the residual resistivity, in µΩ·cm": 211, "the same from each cell alone, µΩ·cm": [201, 216, 216], "the same from η of 0.2 to 0.6 eV, µΩ·cm": 211, "the same for the perfect crystal, which should give zero, µΩ·cm": 6.4, "states at the Fermi level, per eV and atom": 0.34, "the perfect crystal's states there": 0.37, "energy over the perfect crystal, eV per atom": 0.251}, "PBEsol": {"the residual resistivity, in µΩ·cm": 202, "the same from each cell alone, µΩ·cm": [194, 206, 207], "the same from η of 0.2 to 0.6 eV, µΩ·cm": 203, "the same for the perfect crystal, which should give zero, µΩ·cm": 7.4, "states at the Fermi level, per eV and atom": 0.38, "the perfect crystal's states there": 0.4, "energy over the perfect crystal, eV per atom": 0.243}, "LDA": {"the residual resistivity, in µΩ·cm": 202, "the same from each cell alone, µΩ·cm": [194, 207, 206], "the same from η of 0.2 to 0.6 eV, µΩ·cm": 202, "the same for the perfect crystal, which should give zero, µΩ·cm": 7.4, "states at the Fermi level, per eV and atom": 0.38, "the perfect crystal's states there": 0.4, "energy over the perfect crystal, eV per atom": 0.243}}, "the methods' range, as % of their mean": 4, "each element's rough share of the states at the Fermi level within the atoms' spheres, in r²SCAN, %": {"Nb": 80, "Si": 20}, "the relaxed cells, in PBEsol": {"density, g/cm³": 5.57, "the perfect crystal's density, g/cm³": 5.71, "swelling over the perfect crystal with as many sites, % by volume (unsure by 0.5 points or more)": 2.6, "the largest principal strain of any cell against the perfect crystal, at equal volumes, % (unsure by up to 2 points)": 0.9, "rms move of the atoms from their sites, Å": 0.27, "shortest and typical distance from an atom of the first element to the nearest of the second, Å": {"Nb–Nb": [2.65, 3.03], "Nb–Si": [2.45, 2.59], "Si–Si": [2.32, 2.53]}}, "the first cell": {"vectors, Å": [[-12.023, 4.158, 0.017], [2.422, 4.152, -13.375], [-7.186, -12.421, -6.662]], "atoms, Å": [["Si", -9.44, -1.28, -16.57], ["Si", -13.08, -0.64, -14.45], ["Si", -13.11, -4.79, -5.47], ["Si", -11.94, -2.74, -16.67], ["Si", -8.36, -3.47, -14.39], ["Si", -13.17, -7.47, -5.47], ["Si", -7.14, -5.54, -9.97], ["Si", -10.82, -4.75, -7.75], ["Si", -8.31, -4.9, -12.19], ["Si", -9.58, -7.01, -9.93], ["Si", -6.01, -7.59, -7.74], ["Si", -8.51, -7.7, -12.16], ["Si", -5.53, -2.31, -14.32], ["Si", -4.82, -1.24, -16.65], ["Si", -8.35, -4.74, -5.55], ["Si", -7.16, -2.56, -16.52], ["Si", -3.29, -3.58, -14.47], ["Si", -8.45, -7.56, -5.47], ["Si", -9.59, -1.47, -9.82], ["Si", -8.35, -3.46, -7.73], ["Si", -10.76, -3.43, -12.25], ["Si", -8.2, 1.86, -14.8], ["Si", -9.56, -1.26, -3.41], ["Si", -10.79, 3.56, -14.5], ["Si", -10.82, -0.65, -5.48], ["Si", -12.02, -2.91, -3.29], ["Si", -5.69, 0.59, -14.63], ["Si", -10.86, -3.47, -5.53], ["Si", -15.69, -2.59, -7.98], ["Si", -14.41, -1.46, -10.28], ["Si", -6.09, -4.77, -7.71], ["Si", -3.54, -4.78, -12.23], ["Si", -4.82, -7.02, -10.06], ["Si", -13.04, -3.47, -7.64], ["Si", -15.59, -3.53, -12.18], ["Si", -14.72, -1.36, -3.51], ["Si", -3.51, -0.61, -14.42], ["Si", -2.42, -2.67, -16.64], ["Si", -10.69, 0.66, -14.41], ["Si", -15.64, -3.48, -5.45], ["Si", -4.78, -1.35, -9.98], ["Si", -8.43, -0.64, -7.81], ["Si", -5.96, -0.84, -12.19], ["Si", -7.1, -2.9, -9.86], ["Si", -3.54, -3.12, -7.82], ["Si", -5.98, -3.56, -12.1], ["Si", -4.8, -1.22, -3.26], ["Si", -6.05, 3.44, -14.54], ["Si", -5.98, -0.67, -5.52], ["Si", -7.16, -2.69, -3.36], ["Si", -1.07, 0.71, -14.44], ["Si", -6.03, -3.46, -5.48], ["Si", -7.26, 3.01, -10.31], ["Si", -10.71, 3.43, -7.72], ["Si", -9.65, 1.37, -10.01], ["Si", -6.06, 0.63, -7.91], ["Si", -8.44, 1.3, -12.31], ["Si", -11.53, 1.81, -5.55], ["Si", -7.14, 2.82, -3.29], ["Si", -10.82, 3.82, -1.14], ["Si", -8.36, 3.54, -5.63], ["Si", -9.46, 1.64, -3.53], ["Si", -6.09, 0.74, -1.02], ["Si", -8.65, 0.66, -5.62], ["Si", -12.01, 2.88, -9.96], ["Si", -3.64, -0.63, -7.77], ["Si", -1.17, -0.62, -12.2], ["Si", -2.31, -2.79, -10.0], ["Si", -10.77, 0.7, -7.76], ["Si", -13.15, 0.64, -12.26], ["Si", -12.54, -0.31, -3.59], ["Si", -11.89, 2.85, -3.33], ["Si", -3.66, -0.61, -1.06], ["Si", -1.29, -0.55, -5.58], ["Si", -2.43, -2.78, -3.3], ["Si", -11.12, 0.74, -2.08], ["Si", -13.66, 0.52, -5.72], ["Si", -3.87, 1.97, -8.17], ["Si", -2.37, 2.81, -10.0], ["Si", -6.06, 3.51, -7.81], ["Si", -3.53, 3.41, -12.2], ["Si", -4.94, 1.23, -10.16], ["Si", -1.01, 0.64, -7.76], ["Si", -3.6, 0.63, -12.24], ["Si", -6.4, 1.92, -5.68], ["Si", -9.69, -9.61, -10.06], ["Si", -13.31, -8.97, -7.69], ["Si", -4.79, 1.5, -3.38], ["Si", -1.29, 0.69, -1.01], ["Si", -3.48, 0.69, -5.49], ["Si", -8.67, 6.52, -12.62], ["Si", -11.91, -5.54, -16.68], ["Si", -15.53, -4.79, -14.42], ["Si", -13.02, -4.8, -18.91], ["Si", -10.71, -7.54, -14.43], ["Si", -5.7, 4.57, -12.4], ["Si", -11.95, -5.47, -9.91], ["Si", -15.73, -5.04, -7.74], ["Si", -14.34, -6.88, -9.98], ["Si", -10.8, -7.54, -7.69], ["Si", -13.19, -7.52, -12.13], ["Si", -9.5, 6.92, -9.97], ["Si", -8.44, -8.94, -14.33], ["Si", 1.17, 3.56, -12.19], ["Si", 0.04, 1.35, -9.97], ["Si", -8.25, 4.87, -7.95], ["Si", -10.92, 4.8, -12.19], ["Si", -6.58, -10.08, -7.74], ["Si", -16.82, -5.54, -9.95], ["Si", -8.69, -8.84, -7.74], ["Si", -5.93, -8.96, -12.19], ["Si", -7.08, -11.1, -10.0], ["Si", -15.51, -7.65, -7.76], ["Si", -10.79, 4.79, -5.55], ["Si", -6.03, -4.86, -14.4], ["Si", -6.05, -8.97, -5.57], ["Si", -4.74, -6.94, -16.62], ["Si", -13.07, -3.46, -14.52], ["Si", -15.53, -3.2, -18.87], ["Si", -10.33, -5.8, -18.79], ["Si", -7.14, -5.44, -16.61], ["Si", -10.82, -4.8, -14.38], ["Si", -8.15, -4.64, -18.84], ["Si", -9.61, -6.96, -16.63], ["Si", -5.9, -7.66, -14.4], ["Si", -1.2, 4.81, -12.19], ["Nb", -15.5, -6.25, -5.55], ["Nb", -10.69, -2.05, -14.48], ["Nb", -9.55, -4.16, -16.67], ["Nb", -10.73, -6.24, -12.14], ["Nb", -8.36, -6.2, -7.73], ["Nb", -7.19, -8.35, -9.91], ["Nb", -10.77, -6.15, -5.49], ["Nb", -4.83, -4.02, -16.58], ["Nb", -7.83, -0.79, -14.21], ["Nb", -13.15, -2.04, -12.36], ["Nb", -10.77, -2.01, -7.62], ["Nb", -9.49, -4.22, -9.97], ["Nb", -13.72, -0.8, -8.01], ["Nb", -10.35, -0.49, -12.07], ["Nb", -11.97, -2.73, -10.01], ["Nb", -13.18, -2.08, -5.42], ["Nb", -9.55, -4.01, -3.39], ["Nb", -5.94, -6.25, -12.2], ["Nb", -14.43, -4.1, -9.82], ["Nb", -6.15, -6.25, -5.46], ["Nb", -13.14, 2.16, -14.43], ["Nb", -11.91, 0.04, -16.62], ["Nb", -3.82, -5.02, -6.08], ["Nb", -8.32, -2.28, -12.01], ["Nb", -5.98, -2.03, -7.74], ["Nb", -4.69, -4.24, -9.9], ["Nb", -8.38, -2.0, -5.58], ["Nb", -3.57, 2.09, -14.45], ["Nb", -4.81, -4.07, -3.25], ["Nb", -10.91, 2.19, -12.23], ["Nb", -8.34, 2.07, -7.82], ["Nb", -7.28, -0.08, -10.1], ["Nb", -8.44, 3.88, -13.11], ["Nb", -8.53, 2.04, -1.07], ["Nb", -7.22, 0.1, -3.36], ["Nb", -3.6, -2.11, -12.24], ["Nb", -13.12, 2.12, -7.69], ["Nb", -12.01, 0.05, -9.96], ["Nb", -3.65, -1.95, -5.49], ["Nb", 1.28, 2.19, -14.39], ["Nb", -5.97, 1.89, -12.35], ["Nb", -2.42, 0.06, -9.93], ["Nb", -10.89, -10.3, -7.65], ["Nb", -2.31, -0.03, -3.24], ["Nb", -4.06, 3.11, -5.85], ["Nb", -13.15, -6.24, -14.54], ["Nb", -4.75, 4.08, -10.01], ["Nb", -7.19, 5.71, -10.72], ["Nb", -15.59, -6.24, -12.23], ["Nb", -13.19, -6.2, -7.72], ["Nb", -11.99, -8.24, -9.85], ["Nb", -13.16, -4.83, -12.22], ["Nb", -1.17, 2.11, -12.22], ["Nb", -10.76, 6.21, -7.74], ["Nb", -9.63, 4.18, -10.01], ["Nb", -1.11, 2.04, -5.49], ["Nb", -9.53, 4.2, -3.34], ["Nb", -5.99, -6.17, -18.87], ["Nb", -3.59, -6.21, -14.35], ["Nb", -14.34, -4.04, -16.66], ["Nb", -14.42, -1.26, -16.67], ["Nb", -8.34, -6.22, -14.43], ["Nb", -7.15, -8.3, -16.61]]}, "run_times": ["relaxations with the learned potential PET-MAD, and not DFT, 4 runs (189 atoms): 27 to 107 s each on 4 vCPUs (AMD EPYC, Intel Xeon).", "PBEsol relaxation, in VASP, 5 runs (189 atoms): 319 to 4,023 s each on 32 vCPUs (AMD EPYC).", "r²SCAN single point with optical matrix elements, in VASP, 6 runs (189 atoms): 1,211 to 2,908 s each on 32 vCPUs (AMD EPYC, Intel Xeon).", "PBEsol single point with optical matrix elements, in VASP, 6 runs (189 atoms): 1,064 to 2,285 s each on 32 vCPUs (AMD EPYC).", "LDA single point with optical matrix elements, in VASP, 6 runs (189 atoms): 868 to 1,474 s each on 32 vCPUs (AMD EPYC)."]}